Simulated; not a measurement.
{"formula": "ZnAlON", "space_group": "Pca2_1", "property": "phonon spectrum", "method": {"name": "harmonic phonons by finite displacements in r²SCAN", "program": "The DFT code for the forces and phonopy 4.13 for the interpolation, with our own scripts for the force constants and sums", "known_error": "In our tests of r²SCAN on insulators without moments, the highest optical frequency at Γ, without any longitudinal shift, was typically 1.3% from the measured one (91 crystals) and the entropy at 298 K 1.2% (62), with nine in ten within about 6 and 4%, but one soft polar mode was 30% too low."}, "notes": ["The force constants are from frozen waves at 8 distinct wavevectors, on a superlattice that is at least 10 Å across.", "The LO–TO splitting is from Born charges and ε∞ found by perturbation theory with r²SCAN.", "The optical frequencies at Γ are without the shift of the longitudinal modes.", "The sums over the modes are given whether or not the crystal survives to each temperature, and leave out anharmonicity and thermal expansion.", "An instability between the calculated wavevectors could be missed, as could a weak one to a uniform strain.", "The Debye temperature is that of a Debye spectrum with the same mean frequency, and can lie far from the usual one, which rests on the sound waves.", "The dispersion's lines are in the reciprocal axes of the conventional cell, and run from Γ up to the wave that doubles the primitive cell. A point with * is interpolated, which is least sure for the lowest branches, and can make a real mode imaginary. At ζ = 0 the longitudinal modes have their shift for that direction.", "Wavevectors q are in the reciprocal axes of the conventional cell.", "The remaining notes are on the crystal's structure and ground state.", "The gap in r²SCAN is typically 20 to 30% too narrow, by our tests."], "values": {"has_imaginary_modes": false, "highest_frequency_cm-1": 847, "optical_frequencies_at_gamma_cm-1": [126, 127, 133, 141, 154, 170, 170, 196, 197, 198, 215, 301, 303, 334, 345, 351, 356, 364, 390, 416, 424, 425, 436, 452, 455, 456, 484, 498, 522, 588, 600, 601, 614, 625, 633, 660, 667, 699, 711, 718, 725, 726, 744, 747, 763], "highest_longitudinal_frequency_at_gamma_cm-1": 847, "frequencies_at_zone_boundary_cm-1": {"q = (0, 1/2, 0)": [93, 95, 96, 99, 139, 144, 168, 180, 182, 192, 196, 196, 206, 233, 265, 317, 318, 331, 338, 355, 384, 389, 393, 399, 417, 419, 457, 476, 483, 496, 507, 522, 599, 600, 606, 640, 642, 642, 670, 693, 710, 711, 716, 726, 742, 747, 748, 818], "q = (0, 0, 1/2)": [102, 102, 106, 106, 124, 124, 138, 138, 169, 169, 194, 194, 254, 254, 262, 262, 312, 312, 352, 352, 390, 390, 408, 408, 429, 429, 463, 463, 475, 475, 526, 526, 603, 603, 608, 608, 646, 646, 669, 669, 702, 702, 718, 718, 751, 751, 810, 810], "q = (1/2, 0, 0)": [102, 102, 106, 106, 127, 127, 153, 153, 172, 172, 184, 184, 242, 242, 270, 270, 328, 328, 361, 361, 389, 389, 407, 407, 436, 436, 465, 465, 470, 470, 495, 495, 595, 595, 613, 613, 645, 645, 661, 661, 703, 703, 718, 718, 746, 746, 815, 815], "q = (1/2, 1/2, 0)": [114, 114, 120, 120, 152, 152, 158, 158, 176, 176, 203, 203, 252, 252, 280, 280, 316, 316, 348, 348, 386, 386, 397, 397, 439, 439, 453, 453, 476, 476, 494, 494, 596, 596, 622, 622, 642, 642, 673, 673, 706, 706, 738, 738, 747, 747, 795, 795], "q = (0, 1/2, 1/2)": [116, 116, 122, 122, 136, 136, 156, 156, 187, 187, 201, 201, 256, 256, 280, 280, 317, 317, 325, 325, 393, 393, 406, 406, 413, 413, 431, 431, 500, 500, 526, 526, 600, 600, 624, 624, 642, 642, 686, 686, 708, 708, 716, 716, 760, 760, 798, 798], "q = (1/2, 1/2, 1/2)": [122, 122, 122, 122, 150, 150, 150, 150, 197, 197, 197, 197, 270, 270, 270, 270, 331, 331, 331, 331, 403, 403, 403, 403, 428, 428, 428, 428, 482, 482, 482, 482, 609, 609, 609, 609, 678, 678, 678, 678, 710, 710, 710, 710, 782, 782, 782, 782], "q = (1/2, 0, 1/2)": [124, 124, 124, 124, 141, 141, 141, 141, 173, 173, 173, 173, 270, 270, 270, 270, 326, 326, 326, 326, 401, 401, 401, 401, 445, 445, 445, 445, 483, 483, 483, 483, 619, 619, 619, 619, 654, 654, 654, 654, 708, 708, 708, 708, 788, 788, 788, 788]}, "dispersion_cm-1": {"(ζ, 0, 0)": {"ζ = 0": [0, 0, 0, 127, 127, 133, 141, 154, 170, 170, 196, 197, 198, 222, 301, 303, 334, 345, 351, 357, 364, 390, 424, 425, 436, 452, 452, 456, 471, 484, 498, 525, 588, 601, 614, 616, 625, 633, 660, 667, 699, 718, 725, 726, 743, 744, 763, 847], "ζ = 1/4*": [58, 60, 108, 127, 129, 143, 144, 149, 164, 170, 187, 188, 202, 224, 293, 308, 311, 345, 355, 362, 369, 395, 413, 423, 439, 441, 448, 464, 469, 479, 495, 514, 592, 599, 611, 615, 632, 640, 662, 662, 700, 713, 721, 722, 744, 745, 781, 839], "ζ = 1/2": [102, 102, 106, 106, 127, 127, 153, 153, 172, 172, 184, 184, 242, 242, 270, 270, 328, 328, 361, 361, 389, 389, 407, 407, 436, 436, 465, 465, 470, 470, 495, 495, 595, 595, 613, 613, 645, 645, 661, 661, 703, 703, 718, 718, 746, 746, 815, 815]}, "(0, ζ, 0)": {"ζ = 0": [0, 0, 0, 126, 127, 133, 141, 154, 170, 170, 196, 197, 198, 215, 303, 308, 334, 347, 351, 356, 364, 390, 416, 424, 425, 436, 452, 455, 461, 484, 522, 523, 588, 601, 601, 625, 633, 660, 667, 689, 699, 711, 718, 726, 744, 747, 749, 819], "ζ = 1/4*": [50, 51, 103, 126, 129, 134, 142, 165, 176, 177, 196, 198, 204, 224, 288, 311, 329, 337, 344, 351, 378, 394, 400, 408, 422, 431, 449, 466, 480, 484, 517, 522, 593, 599, 603, 633, 638, 649, 669, 692, 704, 711, 717, 726, 743, 747, 748, 819], "ζ = 1/2": [93, 95, 96, 99, 139, 144, 168, 180, 182, 192, 196, 196, 206, 233, 265, 317, 318, 331, 338, 355, 384, 389, 393, 399, 417, 419, 457, 476, 483, 496, 507, 522, 599, 600, 606, 640, 642, 642, 670, 693, 710, 711, 716, 726, 742, 747, 748, 818]}, "(0, 0, ζ)": {"ζ = 0": [0, 0, 0, 126, 127, 133, 141, 154, 170, 174, 196, 197, 206, 215, 301, 303, 334, 345, 351, 356, 383, 416, 424, 425, 433, 436, 455, 456, 458, 484, 498, 522, 601, 601, 602, 614, 625, 633, 660, 670, 711, 718, 725, 726, 744, 747, 763, 839], "ζ = 1/4*": [62, 62, 113, 123, 124, 127, 138, 142, 170, 176, 182, 197, 216, 234, 281, 296, 299, 343, 355, 356, 393, 395, 401, 418, 432, 442, 458, 465, 473, 490, 504, 516, 602, 603, 606, 612, 635, 639, 662, 666, 711, 713, 714, 723, 746, 760, 771, 833], "ζ = 1/2": [102, 102, 106, 106, 124, 124, 138, 138, 169, 169, 194, 194, 254, 254, 262, 262, 312, 312, 352, 352, 390, 390, 408, 408, 429, 429, 463, 463, 475, 475, 526, 526, 603, 603, 608, 608, 646, 646, 669, 669, 702, 702, 718, 718, 751, 751, 810, 810]}}, "density_of_states": {"bin_width_cm-1": 50, "percent_of_modes": [0, 2, 12, 10, 4, 5, 8, 6, 9, 8, 2, 2, 10, 5, 9, 5, 2]}, "mean_frequency_cm-1": 427, "mean_frequency_by_element_cm-1": {"Zn": 185, "Al": 443, "O": 460, "N": 620}, "debye_temperature_of_the_mean_frequency_K": 819, "widest_gap_cm-1": 59, "branch_groups": [{"branches": 32, "range_cm-1": [0, 529], "kinetic_energy_percent": {"Zn": 37, "O": 28, "Al": 27}}, {"branches": 16, "range_cm-1": [588, 847], "kinetic_energy_percent": {"N": 58, "Al": 22, "O": 19}}], "zero_point_energy_meV_per_atom": 79.4, "vibrational_free_energy_meV_per_atom": {"50 K": 79, "100 K": 78, "200 K": 72, "298 K": 59, "600 K": -14, "1000 K": -165}, "vibrational_entropy_J_per_K_mol_atoms": {"50 K": 0.7, "100 K": 3.3, "200 K": 9.7, "298 K": 15.8, "600 K": 29.9, "1000 K": 41.9}, "isochoric_heat_capacity_J_per_K_mol_atoms": {"50 K": 2.0, "100 K": 6.0, "200 K": 12.9, "298 K": 17.4, "600 K": 22.5, "1000 K": 24.0}, "isochoric_specific_heat_at_298_K_J_per_g_K": 0.567, "mean_on_site_force_constant_N_per_m": {"Zn": 170, "Al": 366, "O": 218, "N": 343}, "rms_displacement_along_one_axis_at_298_K_Å": {"Zn": 0.075, "Al": 0.061, "O": 0.071, "N": 0.064}, "rms_displacement_along_one_axis_at_0_K_Å": {"Zn": 0.041, "Al": 0.042, "O": 0.052, "N": 0.049}, "rms_displacement_by_axis_at_298_K_Å": {"Zn": {"a": 0.076, "b": 0.069, "c": 0.08}, "Al": {"a": 0.059, "b": 0.061, "c": 0.061}, "O": {"a": 0.072, "b": 0.065, "c": 0.076}, "N": {"a": 0.063, "b": 0.067, "c": 0.063}}}, "structure": {"cell": {"a": 5.477, "b": 6.311, "c": 5.097}, "sites": [["Zn", "4a", 0.0759, 0.1397, 0], ["Al", "4a", 0.0864, 0.6173, 0.0008], ["O", "4a", 0.0664, 0.1388, 0.4019], ["N", "4a", 0.0964, 0.6099, 0.3679]], "relaxed_in": "r²SCAN", "starting_structure": "a calculated one from the Open Quantum Materials Database"}, "ground_state": {"method": "r²SCAN", "program": "dft", "energy_above_hull_meV_per_atom": 9, "magnetic_order": "none"}, "notes_on_the_results": {"notes": ["The zone's boundary is listed only where a wave doubles the cell. The softest mode there has 88% of its kinetic energy on Zn, and moves the atoms mostly along c. Zn moves furthest.", "The remaining notes are on the crystal's structure and ground state.", "The crystal lies 9 meV per atom above another structure of this formula, one from OQMD in space group Pmc2_1."]}, "run_times": {"this_property": ["r²SCAN single point (16 atoms, 128 k-points): 16 s on 4 vCPUs (AMD EPYC).", "r²SCAN single point, 108 runs: from 7 s (16 atoms, 128 k-points) to 23 s (32 atoms, 4×4×4 k-mesh) on 16 vCPUs (AMD EPYC), summing to 30 min.", "r²SCAN DFPT permittivity and Born charges with their ground state (16 atoms, 96 k-points, further k-points of its own for the field's response): 17 s on 16 vCPUs (AMD EPYC).", "phonopy, phonon spectrum and thermal properties from given force constants (16 atoms): 6 s on 4 vCPUs (Intel Xeon).", "phonopy, phonon density of states from given force constants (16 atoms): 3 s on 4 vCPUs (Intel Xeon).", "phonopy, phonon dispersion from given force constants (16 atoms): 1 s on 4 vCPUs (Intel Xeon).", "Together these used 8.0 vCPU-hours."]}}